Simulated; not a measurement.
{"film": "amorphous GeO₂", "guest": "Sn", "method": "Plane-wave PAW DFT in our DFT code, at Γ, in fixed periodic cells with one added atom of the guest. Many starts were proposed by a learned potential, and r²SCAN found every structure here, with a cutoff of 330 eV, coarse grids and a held total spin. Energies are single points at those structures, with a free spin and the program's search for lower electronic states, in r²SCAN, r²SCAN+rVV10 and PBEsol at 570 eV, and in HSE06 and DD-PBE0 at 510 eV. (The cutoffs are smooth, and the program's warnings quote their upper ends, 10% higher.) Another method may prefer another site, spin or path than r²SCAN's. DD-PBE0 is PBE0 with 1/ε∞ of exact exchange, here 0.4. A full shell with a wide gap was tested for a magnetic state only in r²SCAN. There is no spin–orbit coupling, and no thermal or zero-point term. A cell's highest filled and lowest empty Kohn–Sham levels are given where they lie at the guest, shifted for its images, which can put them outside the gap.", "cells": "The film is modelled by 6 periodic cells, with no surface, which were chosen from 11 for a low energy and a wide gap. First the learned potential PET-MAD-S 1.6 quenched them from the melt at a median rate of about 60 K/ps, with springs to keep hot anions from pairing. r²SCAN, in an earlier build of our DFT code, then aged each by keeping whichever of over 100 local disturbances lowered it, and r²SCAN+rVV10 relaxed it to zero stress. This record uses 2 of them.", "check_against_measurements": "We found no measured energy of solution or charge level to check these against. Ten ions' bonds in silica, two silicate glasses and As₂Se₃ were a mean of 3.7% from those in X-ray absorption, and mostly too long, which missed our mark of 3%. The measured ions have compensating charges nearby, which these lack, and six are in a glass of another composition.", "known_errors": "Cells scatter by a median 0.14 eV, and in 10 trials another seed's first search moved the stablest energy by a mean of 0.15 eV (each about 6% of a typical one), and at worst by 0.65 eV. In cells four times as large, 9 energies at charge +1 moved by a mean of 0.02 eV (about 1%), 16 at +2 by 0.10 eV (2%), and 10 at higher charges by 0.25 eV (5%), and at worst by 0.53 eV. About a tenth of charged sites have a potential that is centred away from the guest, and can be further off. VASP's r²SCAN, at the same structures, differed from 21 energies of solution by a mean of 0.04 eV (1.5%). A search twice as hard found a site over 0.1 eV lower for 16 of 81 charges, and ended that much higher for 3. Real films have rarer and deeper sites, and other defects, than a few small cells do, and their density may differ.", "film_alone": {"atoms_in_a_cell": {"Ge": 36, "O": 72}, "density_g_per_cm3": 3.45, "r²SCAN_permittivity_at_Γ_as_a_median_of_three_cells": {"static": 5.12, "optical": 2.5}, "gap_at_Γ_eV": {"r²SCAN": 4.08, "r²SCAN+rVV10": 4.04, "PBEsol": 3.39, "HSE06": 5.33, "DD-PBE0": 7.73}}, "definitions": "An energy of solution is that of moving one atom from its own crystal (white (β) Sn, relaxed in each semilocal method on a dense mesh), or from the vacuum, to the lowest site found in a cell. Any electrons go to or from the middle of that method's gap. A real contact sets another Fermi level, and each eV higher adds the charge × 1 eV, so a negative energy needn't mean that the metal dissolves. A charge is the whole cell's, and needn't be the guest's oxidation state. Its images are corrected by Kumagai and Oba's scheme. Charges from 0 to +3 were tried. A learned potential relaxed over 100 starts in a cell, in its voids and its bonds, and at each charge r²SCAN relaxed the lowest few and some others. The guest replaces no atom, so a slow reaction with the film could end lower. A charge has values only if r²SCAN leaves no loose electron, hole or spin in the film in at least half of the cells, though the film's own bonds may take up or give a pair of electrons. A level under 0 or over the gap lies in a band. Two of the film's atoms count as bonded up to 0.33 Å over their covalent radii's sum, unless both are Si, Ge, B or P and they share two or more N, O or C neighbours. A bond is listed as broken or made only if their distance also changes by over 0.5 Å, and a metal's contacts with metals, Si or Ge aren't listed.", "stablest_charge_at_mid-gap": {"r²SCAN": "+2", "r²SCAN+rVV10": "+2", "PBEsol": "+2", "HSE06": "+2", "DD-PBE0": "+2"}, "its_mean_energy_of_solution_eV": {"from_its_crystal": {"r²SCAN": -0.78, "r²SCAN+rVV10": -0.93, "PBEsol": -0.86}, "from_the_free_atom": {"r²SCAN": -3.91, "r²SCAN+rVV10": -4.32, "PBEsol": -4.43, "HSE06": -4.09, "DD-PBE0": -4.36}}, "references'_moments_μB": {"the_free_atom": 2.0}, "mean_charge_levels_over_the_valence_edge_eV": {"r²SCAN": {"+3/+2": -0.27, "+2/0": 2.11}, "r²SCAN+rVV10": {"+3/+2": -0.26, "+2/0": 2.12}, "PBEsol": {"+3/+2": -0.45, "+2/0": 1.87}, "HSE06": {"+3/+2": 0.47, "+2/0": 3.03}, "DD-PBE0": {"+3/+2": 1.83, "+2/0": 4.49}}, "methods_agree_on": {"the_stablest_charge": true, "the_sign_from_its_crystal": true, "the_sign_from_the_free_atom": true}, "by_charge": {"0": {"mean_from_its_crystal_eV": {"r²SCAN": -0.64, "r²SCAN+rVV10": -0.73, "PBEsol": -0.51}, "mean_from_the_free_atom_eV": {"r²SCAN": -3.77, "r²SCAN+rVV10": -4.12, "PBEsol": -4.08, "HSE06": -3.36, "DD-PBE0": -3.1}, "r²SCAN_lowest_sites": {"cell 1": {"from_its_crystal_eV": -0.47, "film's_bonds_changed": {"broken": {"Ge–O": 1}}, "neighbours_Å": "O 2.02, O 2.29, O 2.30", "guest's_Bader_charge_e": 1.52, "cell's_moment_μB": 0, "highest_filled_level": {"over_the_film's_valence_edge_eV": 1.65, "share_on_the_guest": 0.17}, "atoms_within_3.6_Å_of_the_guest_xyz": "O 0.12 -1.96 0.50; O -1.91 -0.24 -1.23; O 0.62 -0.14 -2.21; O -2.61 0.24 1.23; O -0.13 -0.29 3.00; O 1.10 3.12 -0.79; Ge -1.28 -0.43 -3.14; Ge -3.41 -0.04 -0.32"}, "cell 2": {"from_its_crystal_eV": -0.81, "film's_bonds_changed": {"broken": {"Ge–O": 1}}, "neighbours_Å": "O 2.06, O 2.22, O 2.25", "guest's_Bader_charge_e": 1.47, "cell's_moment_μB": 0, "highest_filled_level": {"over_the_film's_valence_edge_eV": 1.61, "share_on_the_guest": 0.17}, "atoms_within_3.6_Å_of_the_guest_xyz": "O 0.64 1.61 1.12; O 0.83 -1.39 1.51; O -1.49 -0.33 1.65; O 2.88 -0.82 -0.04; O -2.38 1.94 0.44; Ge -2.26 1.20 2.02; Ge -0.48 -1.46 2.99; Ge 2.52 -1.79 1.39; Ge 0.97 3.26 0.73; O 2.11 -0.74 -2.71"}}}, "+1": {"mean_from_its_crystal_eV": {"r²SCAN": -0.27, "r²SCAN+rVV10": -0.37, "PBEsol": -0.11}, "mean_from_the_free_atom_eV": {"r²SCAN": -3.4, "r²SCAN+rVV10": -3.76, "PBEsol": -3.67, "HSE06": -3.25, "DD-PBE0": -3.25}, "r²SCAN_lowest_sites": {"cell 1": {"from_its_crystal_eV": -0.23, "charge_correction_in_that_eV": 0.33, "film's_bonds_changed": {"broken": {"Ge–O": 1}}, "neighbours_Å": "O 1.99, O 2.46, O 2.53, O 2.59", "guest's_Bader_charge_e": 1.55, "cell's_moment_μB": 1.0, "guest's_Hirshfeld_moment_μB": 0.02, "highest_filled_level": {"over_the_film's_valence_edge_eV": 0.6, "share_on_the_guest": 0.07}, "lowest_empty_level": {"over_the_film's_valence_edge_eV": 2.3, "share_on_the_guest": 0.02}, "atoms_within_3.6_Å_of_the_guest_xyz": "O 0.09 -1.98 0.09; O -0.09 -0.27 2.44; O -1.80 -0.14 -1.76; O -2.50 0.25 0.65; O 0.73 -0.02 -2.76; O 0.84 2.28 2.34; Ge -3.35 0.01 -0.89; Ge -0.29 1.32 3.24; Ge -0.95 -0.46 -3.36"}, "cell 2": {"from_its_crystal_eV": -0.31, "charge_correction_in_that_eV": 0.34, "film's_bonds_changed": {"broken": {"Ge–O": 1}}, "neighbours_Å": "O 2.03, O 2.38, O 2.45", "guest's_Bader_charge_e": 1.52, "cell's_moment_μB": 1.0, "guest's_Hirshfeld_moment_μB": 0.03, "highest_filled_level": {"over_the_film's_valence_edge_eV": 0.2, "share_on_the_guest": 0.19}, "lowest_empty_level": {"over_the_film's_valence_edge_eV": 1.77, "share_on_the_guest": 0.03}, "atoms_within_3.6_Å_of_the_guest_xyz": "O 0.56 1.52 1.22; O 0.65 -1.55 1.68; O -1.64 -0.39 1.78; O 2.58 -0.91 0.14; O -2.47 1.88 0.57; O 1.97 -0.78 -2.52; Ge -0.61 -1.30 2.97; Ge 2.39 -1.89 1.60; Ge 0.88 3.20 0.91; Ge -2.43 1.17 2.16"}}}, "+2": {"mean_from_its_crystal_eV": {"r²SCAN": -0.78, "r²SCAN+rVV10": -0.93, "PBEsol": -0.86}, "mean_from_the_free_atom_eV": {"r²SCAN": -3.91, "r²SCAN+rVV10": -4.32, "PBEsol": -4.43, "HSE06": -4.09, "DD-PBE0": -4.36}, "r²SCAN_lowest_sites": {"cell 1": {"from_its_crystal_eV": -0.61, "charge_correction_in_that_eV": 1.2, "film's_bonds_changed": "none", "neighbours_Å": "O 2.31, O 2.38, O 2.48, O 2.52", "guest's_Bader_charge_e": 1.56, "cell's_moment_μB": 0, "atoms_within_3.6_Å_of_the_guest_xyz": "O -0.39 2.19 0.60; O -1.02 0.28 2.13; O -2.19 -1.15 -0.20; O 1.10 -1.18 1.94; O 2.17 1.86 0.23; Ge -1.12 2.05 2.26; Ge -0.25 -1.04 3.10; O -1.34 1.68 -2.61; Ge 1.06 3.21 0.34; O -3.17 1.37 0.23"}, "cell 2": {"from_its_crystal_eV": -0.94, "charge_correction_in_that_eV": 1.08, "film's_bonds_changed": {"made": {"Ge–O": 1}}, "neighbours_Å": "O 2.19, O 2.30, O 2.42", "guest's_Bader_charge_e": 1.54, "cell's_moment_μB": 0, "highest_filled_level": {"over_the_film's_valence_edge_eV": -0.94, "share_on_the_guest": 0.38}, "atoms_within_3.6_Å_of_the_guest_xyz": "O -1.22 1.58 -0.89; O -0.87 0.82 1.96; O 1.69 1.73 0.10; O 2.10 -0.12 -1.84; O -0.50 -0.19 -2.76; O 0.13 -1.63 2.34; Ge -1.36 1.32 -2.68; Ge 2.79 1.38 -1.29; Ge -0.71 -0.42 3.29; Ge 1.14 -0.56 -3.26"}}}, "+3": {"mean_from_its_crystal_eV": {"r²SCAN": 1.54, "r²SCAN+rVV10": 1.34, "PBEsol": 1.28}, "mean_from_the_free_atom_eV": {"r²SCAN": -1.59, "r²SCAN+rVV10": -2.05, "PBEsol": -2.28, "HSE06": -1.89, "DD-PBE0": -2.33}, "r²SCAN_lowest_sites": {"cell 1": {"from_its_crystal_eV": 1.9, "charge_correction_in_that_eV": 2.34, "film's_bonds_changed": {"made": {"Ge–O": 2}}, "neighbours_Å": "O 2.11, O 2.23, O 2.30, O 2.31, O 2.34, O 2.36", "guest's_Bader_charge_e": 2.05, "cell's_moment_μB": 1.0, "guest's_Hirshfeld_moment_μB": 0.46, "highest_filled_level": {"over_the_film's_valence_edge_eV": -0.73, "share_on_the_guest": 0.4}, "lowest_empty_level": {"over_the_film's_valence_edge_eV": 0.24, "share_on_the_guest": 0.4}, "atoms_within_3.6_Å_of_the_guest_xyz": "O 1.99 -0.69 0.01; O -1.80 -0.91 0.95; O -0.12 0.72 -2.18; O -0.08 -1.72 -1.54; O 1.07 2.06 -0.34; O 0.52 -1.39 1.84; Ge 1.32 1.80 -2.11; Ge -1.12 -1.85 2.35; Ge -0.25 -0.81 -3.13; O -3.08 0.90 -0.45; Ge 2.01 -2.21 1.27; Ge -3.32 0.05 1.04; Ge 3.27 -0.41 -1.24"}, "cell 2": {"from_its_crystal_eV": 1.17, "charge_correction_in_that_eV": 2.07, "film's_bonds_changed": {"broken": {"Ge–O": 1}, "made": {"Ge–O": 2}}, "neighbours_Å": "O 1.97, O 2.10, O 2.18, O 2.38", "guest's_Bader_charge_e": 2.0, "cell's_moment_μB": 1.0, "guest's_Hirshfeld_moment_μB": 0.52, "highest_filled_level": {"over_the_film's_valence_edge_eV": -0.96, "share_on_the_guest": 0.43}, "lowest_empty_level": {"over_the_film's_valence_edge_eV": 0.3, "share_on_the_guest": 0.45}, "atoms_within_3.6_Å_of_the_guest_xyz": "O 1.78 0.82 0.17; O -1.17 1.53 -0.85; O -0.88 0.73 1.86; O -0.16 -0.23 -2.37; O 0.18 -1.64 2.08; Ge -1.21 1.20 -2.64; Ge 2.84 1.04 -1.21; Ge -0.70 -0.53 3.17; O 2.61 -0.35 -2.25; Ge -1.11 2.48 2.24"}}}}, "doubts": ["Some of these results are doubtful; see the notes after them."], "notes_on_the_results": {"doubts": ["At charge +1 in cell 2, the program questions the state or energy in r²SCAN, r²SCAN+rVV10 and PBEsol (unconfirmed_state)."]}, "run_times": ["the guest's starting places, by geometry alone, 2 runs: 11 s each on 4 vCPUs (AMD EPYC 9755).", "relaxations with a learned potential, and not DFT, 16 runs (109 atoms): 3 to 21 s each on one shared H100.", "relaxations at each charge, in r²SCAN at the searches' cutoff, in our DFT code, 2 runs (109 atoms): 115 to 123 s each on one H100.", "single points in r²SCAN, then r²SCAN+rVV10, then PBEsol, with the search for lower states, in our DFT code, 10 runs (108 to 109 atoms): 54 to 754 s each on 8 vCPUs (AMD EPYC, AMD EPYC 9755).", "single points in HSE06, then DD-PBE0, with the search for lower states, in our DFT code, 2 runs (108 atoms): 15 s each on one H200.", "single points in HSE06, then DD-PBE0, with the search for lower states, in our DFT code, 8 runs (109 atoms): 16 to 48 s each on one H100.", "relaxations of the film with the guest taken out, in r²SCAN at the searches' cutoff, in our DFT code, 2 runs (108 atoms): 747 to 1,272 s each on 4 vCPUs (AMD EPYC 9755).", "the free atom in r²SCAN, in our DFT code (1 atoms): 185 s on 8 vCPUs (AMD EPYC).", "the free atom in r²SCAN+rVV10, in our DFT code (1 atoms): 380 s on 8 vCPUs (AMD EPYC).", "the free atom in PBEsol, in our DFT code (1 atoms): 100 s on 8 vCPUs (AMD EPYC).", "the free atom in HSE06, in our DFT code (1 atoms): 107 s on 8 vCPUs (AMD EPYC).", "the free atom in DD-PBE0, in our DFT code (1 atoms): 98 s on 8 vCPUs (AMD EPYC 9755).", "the guest's own crystal, relaxed in r²SCAN, in our DFT code (4 atoms): 27 s on 8 vCPUs (AMD EPYC).", "the guest's own crystal, relaxed in r²SCAN+rVV10, in our DFT code (4 atoms): 42 s on 8 vCPUs (AMD EPYC).", "the guest's own crystal, relaxed in PBEsol, in our DFT code (4 atoms): 17 s on 8 vCPUs (AMD EPYC)."]}